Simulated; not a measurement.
{"formula": "CsSbS2", "space_group": "P2_1/c", "property": "an insulator's optical gap, which is its quasiparticle gap less the exciton's binding", "method": {"name": "G₀W₀ with the Bethe–Salpeter equation, starting from the crystal as relaxed in r²SCAN+rVV10", "program": "dft", "as_run": ["Optical gap by G₀W₀ and the Bethe–Salpeter equation, in the DFT code, from r²SCAN's states on its structure from r²SCAN+rVV10. Spin–orbit coupling, phonons and the ions' screening are left out."], "by_quantity": ["optical gap: G₀W₀ and the Bethe–Salpeter equation, for the lowest exciton, which may be dark or indirect; estimated for the indirect exciton, with the direct one at 2.76 eV"], "in_general": "The lowest singlet exciton's binding energy is taken off G₀W₀'s gap from r²SCAN, which copper can make 1 eV too low. Spin–orbit coupling, phonons and the ions' screening are left out. The result missed 45 measured optical gaps above 3 eV by 0.4 eV on average, against HSE06's 0.8. It was 0.3 eV too high in d⁰ and f⁰ oxides under 5 eV, probably partly because our basis is incomplete, and averaged 0.3 too low above 5 eV. The DFT code calculates the quasiparticle levels and solves the equation. Our own scripts extrapolate both in k-points and basis, subtract the binding from the gap, and use the Wannier–Mott formula for an exciton that is too wide.", "caveats": ["No parameter was fitted to measurement, but r²SCAN is G₀W₀'s usual start here because it came nearest to measured gaps in tests, which may have included this crystal."]}, "notes": ["Optical gap by G₀W₀ and the Bethe–Salpeter equation, in the DFT code, from r²SCAN's states on its structure from r²SCAN+rVV10. Spin–orbit coupling, phonons and the ions' screening are left out."], "caution": "Some of these results are doubtful; see the notes after them.", "values": {"optical_gap_by_G₀W₀_and_the_Bethe–Salpeter_equation_in_eV": "2.6 (estimated for the indirect exciton, with the direct one at 2.76 eV)", "energy_of_the_lowest_direct_exciton_by_G₀W₀_and_the_Bethe–Salpeter_equation_in_eV": 2.76, "excess_of_the_least_direct_gap_over_the_band_gap_by_G₀W₀_before_the_exciton_in_eV": 0.16, "binding_energy_of_the_exciton_that_the_optical_gap_counts_in_eV": 0.53, "band_gap_by_G₀W₀_before_the_exciton_in_eV": 3.13, "is_found_to_have_a_dark_or_weak_lowest_exciton_with_no_bright_line_within_0.4_eV_(counted_as_no_if_its_brightness_isn't_calculated)": false}, "structure": {"cell": {"a": 7.539, "b": 9.802, "c": 7.121, "beta": 102.32}, "sites": [["Cs", "4e", 0.1564, 0.0688, 0.2896], ["Sb", "4e", 0.4059, 0.6675, 0.3617], ["S", "4e", 0.1849, 0.7452, 0.547], ["S", "4e", 0.3174, 0.0655, 0.8019]], "relaxed_in": "r²SCAN+rVV10", "starting_structure": "a measured one from the Crystallography Open Database"}, "notes_on_the_results": {"notes": ["Band gap by G₀W₀: 3.13 eV, indirect, from a point near k = (0.05, 0, 0.34) to the zone-boundary point k = (0.5, 0, 0). The least direct gap is 3.29 eV, at a point near k = (0.5, 0.33, 0). Here k is in the reciprocal axes of the conventional cell.", "On r²SCAN's bands, all moved by one shift, the equation binds the lowest singlet exciton by 0.52 eV below the least direct gap, with an electronic permittivity of 4.69 in the random-phase approximation, after numerical corrections to the 0.50 and 0.50 eV that meshes of 24 and 45 k-points give. On G₀W₀'s own levels, by a run on a coarse mesh, that becomes 0.53 eV.", "The lowest singlet is dark, with an oscillator strength under 0.0001 per nm³. It sets the optical gap all the same, since it can still absorb a little, by itself or with a phonon. Where the first bright line lies isn't settled.", "Optical gap: 2.60 eV, with a numerical error of about 0.06 eV. That is an estimate of the indirect exciton's energy. Only the direct exciton is calculated, which lies at 2.76 eV, and the indirect one is taken to be bound as strongly. A compact exciton gains less from an indirect gap, so the real edge may lie somewhat higher. Light makes an indirect exciton only with a phonon, so absorption begins weakly.", "Spin–orbit coupling narrows r²SCAN's gap by 0.03 eV, which isn't included."], "on_the_method": {"caveats": ["Optical gap: 2.60 eV, with a numerical error of about 0.06 eV. That is an estimate of the indirect exciton's energy."], "uncertainty_of_the_calculation": {"optical gap": "0.06 eV"}}}, "run_times": {"this_calculation": ["G₀W₀@r²SCAN quasiparticle energies with their ground state, 3 runs (16 atoms): from 39 s (2×2×2 k-mesh, 1,239 bands, 100 eV screening cutoff) to 98 s (16 k-points, 1,239 bands, 100 eV screening cutoff) on 16 vCPUs (Intel Xeon), summing to 3.8 min.", "G₀W₀@r²SCAN quasiparticle energies with their ground state, 2 runs (16 atoms, 2 k-points): 28 s (1,239 bands, 100 eV screening cutoff) and 99 s (1,340 bands, 105 eV screening cutoff) on 4 vCPUs (Intel Xeon).", "G₀W₀@r²SCAN quasiparticle energies with their ground state (16 atoms, 2 k-points, 4,978 bands, 260 eV screening cutoff): 4.7 min on 60 vCPUs (AMD EPYC).", "r²SCAN+rVV10 single point with band energies (16 atoms, 20 k-points, bands at 2 k-points): 10 s on 4 vCPUs (Intel Xeon).", "r²SCAN single point (16 atoms, 20 k-points): 7 s on 4 vCPUs (AMD EPYC).", "r²SCAN single point (16 atoms, 90 k-points): 12 s on 16 vCPUs (Intel Xeon).", "r²SCAN single point with band energies, 5 runs (16 atoms): from 7 s (20 k-points, bands at 61 k-points) to 16 s (90 k-points, bands at 53 k-points) on 16 vCPUs, summing to 53 s.", "r²SCAN single point with band energies, 2 runs (16 atoms, 20 k-points): 7 s (bands at 4 k-points) and 11 s (bands at 15 k-points) on 4 vCPUs (AMD EPYC).", "r²SCAN DFPT permittivity and Born charges with their ground state (16 atoms, 48 k-points, 672-point k-mesh for the field's response in a reduced basis): 5.0 min on 16 vCPUs (AMD EPYC).", "BSE@r²SCAN singlet and triplet excitons with their ground state and RPA screening, 5 runs (16 atoms): from 49 s (12 k-points, 14 valence and 12 conduction bands, 413 empty bands in the screening, 50 eV screening cutoff) to 6.2 min (12 k-points, 40 valence and 47 conduction bands, 1,347 empty bands in the screening, 110 eV screening cutoff) on 16 vCPUs, summing to 16 min.", "BSE@G₀W₀@r²SCAN singlet exciton with its quasiparticle energies and ground state (16 atoms, 24 k-points, 14 valence and 12 conduction bands, 1,167 empty bands in the screening, 100 eV screening cutoff): 23 min on 16 vCPUs (AMD EPYC).", "r²SCAN+SOC single point with band energies (16 atoms, 20 k-points, with a search for the band edges over many further k-points): 33 s on 16 vCPUs (Intel Xeon).", "Together these used 18 vCPU-hours."]}}